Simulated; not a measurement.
{"formula": "Sn2PTe", "space_group": "R-3m", "property": "Bader charges", "method": {"name": "r²SCAN+rVV10, with Bader's analysis of the density", "program": "our DFT code", "known_error": "In our tests on over 100 crystals, our DFT code's and VASP's mean charges of an element differed by 0.01 e in the median, and by about 0.3 e at most, in perchlorates, where our DFT code's match a calculation with all the electrons."}, "notes": ["A Bader charge is not an oxidation state: in a salt it's usually smaller, and in an alloy it also counts how the atoms share the space.", "Our own script averages the atoms' charges, and gives any maximum of the density on a bond between two like atoms of a non-metal or metalloid to those atoms.", "Electrons between the atoms, as in an electride, count as an atom's unless the density has a maximum there.", "The values leave out spin–orbit coupling."], "values": {"mean_charges_e": {"Sn": 0.77, "P": -0.94, "Te": -0.6}, "mean_basin_volumes_Å3": {"Sn": 22.4, "P": 24.8, "Te": 33.8}}, "structure": {"cell": {"a": 4.129, "c": 20.992}, "sites": [["Sn", "6c", 0, 0, 0.262], ["P", "3a", 0, 0, 0], ["Te", "3b", 0, 0, 0.5]], "relaxed_in": "r²SCAN+rVV10", "starting_structure": "a calculated one from the Open Quantum Materials Database"}, "ground_state": {"method": "r²SCAN+rVV10", "program": "our DFT code", "energy_above_hull_meV_per_atom": 64, "magnetic_order": "none"}, "run_times": {"this_property": ["Our DFT code, r²SCAN+rVV10 single point with Bader charges (4 atoms, 2,048 k-points): 25 s on 4 vCPUs (Intel Xeon)."]}}